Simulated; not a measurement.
{"formula": "PtAs2", "space_group": "Pa-3", "property": "the elastic constants, and the bulk, shear and Young's moduli, in a hybrid", "method": {"name": "small strains in a hybrid, starting from the crystal as relaxed in HSEsol", "program": "dft", "run_in": "HSEsol", "as_run": ["The DFT code strained the relaxed crystal in HSEsol. Its stresses are corrected for a coarse k-mesh by runs of r²SCAN."], "in_general": "The crystal is strained slightly along each independent direction, in the hybrid that relaxed it and its own magnetic order. Each cell's atoms are relaxed on a coarse k-mesh, and r²SCAN's change of stress on a fine one corrects for that, except in a magnetic or correlated insulator, or where a strain nearly closes r²SCAN's gap. The moduli are Hill's means at 0 K. The DFT code relaxes the crystal and each strained cell's atoms, and gives the stresses. Our own scripts combine them and fit the constants."}, "notes": ["The DFT code strained the relaxed crystal in HSEsol. Its stresses are corrected for a coarse k-mesh by runs of r²SCAN."], "structure": {"cell": {"a": 5.937}, "sites": [["Pt", "4a", 0, 0, 0], ["As", "8c", 0.3836, 0.3836, 0.3836]], "relaxed_in": "HSEsol", "starting_structure": "a measured one from the Crystallography Open Database"}, "values": {"bulk_modulus_in_GPa": 173, "shear_modulus_in_GPa": 110, "Young's_modulus_in_GPa": 271}, "notes_on_the_results": {"notes": ["Elastic constants in GPa (atoms relaxed under strains of about 1%): C₁₁ = 372, C₁₂ = 73.3, C₄₄ = 88.8.", "A polycrystal, by Hill's mean: bulk modulus 173 GPa, shear modulus 110 GPa, Young's modulus 271 GPa, Poisson's ratio 0.24.", "Held at the hybrid's lattice and not its own, and with its atoms relaxed, r²SCAN gives a bulk modulus of 183 GPa and a shear modulus of 107 GPa."]}, "run_times": {"this_calculation": ["r²SCAN relaxation in a fixed cell for the elastic constants, 3 runs (12 atoms, 250 k-points): from 8 s (2 steps) to 49 s (4 steps) on 16 vCPUs (AMD EPYC), summing to 99 s.", "HSEsol relaxation in a fixed cell for the elastic constants, 2 runs (12 atoms, 32 k-points, 2 steps): 68 s to 2.4 min each on 16 vCPUs (AMD EPYC).", "r²SCAN single point for the elastic constants, 2 runs (12 atoms, 32 k-points): 6 to 11 s each on 4 vCPUs (AMD EPYC).", "r²SCAN single point for the elastic constants, 2 runs (12 atoms, 250 k-points): 6 to 7 s each on 16 vCPUs (AMD EPYC).", "Together these used 87 vCPU-minutes."]}}